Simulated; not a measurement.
{"formula": "Ce2I3Cl3", "space_group": "P-6", "property": "orbital make-up of the electronic states", "method": {"name": "r²SCAN+U (U = 1 eV on Ce), with Löwdin's projections of the states", "program": "dft", "known_error": "We haven't tested it with a U on an f shell, and without a U another choice of orbitals often changes a share by 10 to 60% of itself, and typically moves a centre by 0.1 eV, or by 0.3 for an early metal's d and 0.7 for a metal's p."}, "notes": ["The DFT code projects the states on free atoms' orbitals, made orthogonal by Löwdin's method, and our own script averages over energy, so counts and shares are approximate.", "A shell's centre is the mean energy of the middle 80% of its filled states, over all its element's atoms, and its marks are the means around their 10% and 90% points. Its count includes its share of the bonds, so a formally empty shell has one too.", "Energies are from the valence-band top, and states are counted down to −12 eV, or −17 for Ce 5d, I 5p and Cl 3p. A shell may have gaps between its marks, so its centre is a mean and needn't be a level. Weight in a distant band can pull a mark far out, and the centre too.", "The U lowers the filled states of the shell that it acts on and raises the empty ones, so these figures depend on its size.", "The shares of the highest filled and the lowest empty state are means over any states that are degenerate with them. Those within 0.3 eV can differ, since a flatter band nearby can outweigh that state.", "Most metals' empty p shells aren't projected on, so their neighbours' counts and shares take in part of that weight.", "The d shell of Ce is wide enough to take in part of the neighbours' states, so its weight in the filled states can be too high.", "These states are calculated without spin–orbit coupling, which would split Ce 4f and I 5p.", "The remaining notes are on the crystal's structure and ground state.", "In our tests on UO₂, CeO₂ and CeF₃, the gap in r²SCAN+U was about 1 to 3 eV too narrow (against the measured gaps in Chen and Kaltsoyannis, J. Phys. Chem. C 126, 11426, 2022; Lukens et al., Chemical Science, 2023; and Itoh et al., Journal of Luminescence, 2009).", "With spin–orbit coupling a gap in r²SCAN+U is usually too narrow, so it needn't be nearer the real one than the gap without.", "r²SCAN+U can choose the wrong magnetic order, or give one to a crystal that really has none."], "caution": "The crystal's structure or ground state is in some doubt; see the notes after the results.", "values": {"filled_shells": {"Ce 5d": {"electrons_per_atom": 1.6, "centre_eV": null, "lower_mark_eV": null, "upper_mark_eV": -1.1}, "Ce 4f": {"electrons_per_atom": 1.2, "centre_eV": -0.23, "lower_mark_eV": -1.5, "upper_mark_eV": -0.1}, "I 5p": {"electrons_per_atom": 5.2, "centre_eV": -1.49, "lower_mark_eV": -3.2, "upper_mark_eV": -0.7}, "Cl 3p": {"electrons_per_atom": 5.4, "centre_eV": -2.8, "lower_mark_eV": -3.9, "upper_mark_eV": -1.1}}, "shares_within_0.3_eV_of_the_valence_band_top_percent": {"Ce 4f": 94, "I 5p": 4, "Cl 3p": 1}, "shares_within_0.3_eV_of_the_conduction_band_bottom_percent": {"Ce 4f": 98, "Ce 5d": 1, "I 5p": 1, "Cl 3p": 1}, "shares_of_the_highest_filled_state_percent": {"Ce 4f": 74, "I 5p": 23, "Cl 3p": 2}, "shares_of_the_lowest_empty_state_percent": {"Ce 4f": 99}, "other_spins_edge_below_the_valence_band_top_eV": 0.37, "other_spins_edge_above_the_conduction_band_bottom_eV": 0.82, "top_and_bottom_have_opposite_spins": false}, "structure": {"cell": {"a": 8.19, "c": 4.427}, "sites": [["Ce", "1a", 0, 0, 0], ["Ce", "1d", "1/3", "2/3", 0.5], ["I", "3j", 0.0093, 0.4191, 0], ["Cl", "3k", 0.0095, 0.7681, 0.5]], "relaxed_in": "r²SCAN+U (U = 1 eV on Ce)", "starting_structure": "a calculated one from the Open Quantum Materials Database"}, "ground_state": {"method": "r²SCAN+U", "program": "dft", "energy_above_hull_meV_per_atom": 29, "magnetic_order": "ferromagnetic", "kind_of_order_is_decided_in_this_method": false}, "notes_on_the_results": {"notes": ["Part of Ce 5d lies far down, among the s bands, which pull its lower mark down to −12.1 eV, and can pull its centre too, which comes out at −3.35 eV, so neither is given as a value.", "The remaining notes are on the crystal's structure and ground state.", "The magnetic order is undecided, since the lowest states are too close to rank with confidence.", "The gap depends on the order: in r²SCAN+U and on the same k-points, another state, with opposed spins and no net moment, has a gap that is 0.12 eV wider.", "The electrons with a U may settle in several states, and this is the lowest that a search found in this cell."]}, "run_times": {"this_property": ["r²SCAN+U single point with density of states (8 atoms, 96 k-points, 832-point k-mesh for the density of states, spin-polarised): 1.8 min on 16 vCPUs (Intel Xeon)."]}}